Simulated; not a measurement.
{"formula": "Li2CdSn", "space_group": "Fm-3m", "property": "relaxed structure and formation energy", "method": {"name": "r²SCAN", "program": "dft", "known_error": "On alloys and other crystals with few anions or none in our tests, it missed measured formation enthalpies by 0.05 eV per atom and volumes by 1.5% on average. Its competing phases and elements may have used one too. Put on one zero, their energies agreed within 0.13 meV per atom in nine of ten, but about one magnetic run in fifty ended in another state."}, "notes": ["A learned potential took the relaxation's first steps, and DFT finished it. No distortion of lower symmetry was looked for, except any that an order of spins or orbitals brings, so the crystal may be unstable against one.", "The values with spin–orbit coupling rest on a further run, with no atom moved. All the others leave it out.", "The hull is built from a list of measured and predicted phases of these elements, in the same method. Most of those were relaxed by a learned potential and then loosely by DFT, which in a few left the potential's cell as it was.", "The states at the Fermi level are averaged over about 0.1 eV.", "The formation energy is relative to bcc Li, hcp Cd and grey Sn.", "A real form can lie above another if it is made at high pressure or temperature. DFT can also misrank two forms, as r²SCAN puts rutile above anatase, and hcp Co above bcc.", "r²SCAN puts grey tin, the reference for Sn, about 0.1 eV per atom too far below white tin, the metal (against the real difference in Mehl et al., arXiv:2010.07168). So a metal's formation energy can be about 0.1 eV too high for each Sn atom, as our fit to measured intermetallics also finds, with a wide scatter. That changes its energy above the hull only where elemental Sn is a competing phase."], "values": {"formation_energy_eV_per_atom": -0.323, "energy_above_hull_meV_per_atom": 39, "cohesive_energy_eV_per_atom": 2.19, "band_gap_eV": 0.0, "states_at_fermi_level_per_eV_per_atom": 0.3, "unenhanced_sommerfeld_coefficient_mJ_per_K2_per_mol_of_atoms": 0.7, "density_g_per_cm3": 5.47, "volume_Å3_per_atom": 18.6, "magnetic_order": "none", "formation_energy_with_spin_orbit_eV_per_atom": -0.324, "band_gap_with_spin_orbit_eV": 0.0, "states_at_fermi_level_with_spin_orbit_per_eV_per_atom": 0.26, "dimensions_of_bonding": 3, "is_polar": false, "nearest_neighbours_Å": {"Li–Cd": 2.89, "Li–Sn": 2.89}, "neighbours": {"Li": "4 Cd at 2.89 Å, 4 Sn at 2.89 Å and 6 Li at 3.34 Å", "Cd": "8 Li at 2.89 Å and 6 Sn at 3.34 Å", "Sn": "8 Li at 2.89 Å and 6 Cd at 3.34 Å"}, "lowest_mixture_of_other_formulas": [{"formula": "Li3CdSn", "space_group": "Cmcm", "share_of_atoms": 0.65, "formation_energy_eV_per_atom": -0.395, "structure_is_by_analogy": true}, {"formula": "Li3Cd2Sn4", "space_group": "P6_3/mmc", "share_of_atoms": 0.27, "formation_energy_eV_per_atom": -0.257, "structure_is_by_analogy": true}, {"formula": "LiCd3", "space_group": "P6_3/mmc", "share_of_atoms": 0.08, "formation_energy_eV_per_atom": -0.188, "structure_is_from": "the Materials Project"}], "energy_above_that_mixture_meV_per_atom": 19}, "structure": {"cell": {"a": 6.677}, "sites": [["Li", "8c", 0.25, 0.25, 0.25], ["Cd", "4a", 0, 0, 0], ["Sn", "4b", 0.5, 0.5, 0.5]], "relaxed_in": "r²SCAN", "before_relaxation": {"source": "a calculated one from the Materials Project", "space_group": "Fm-3m", "cell": {"a": 6.672}, "sites": [["Li", "8c", 0.25, 0.25, 0.25], ["Cd", "4a", 0, 0, 0], ["Sn", "4b", 0.5, 0.5, 0.5]]}}, "notes_on_the_results": {"notes": ["The crystal lies 39 meV per atom above another structure of this formula, one built by analogy with a form of Li₂ZnSn, in space group F-43m. That structure has a formation energy of −0.362 eV per atom and 19.3 Å³ per atom, and is listed with 4 atoms in its primitive cell. On its own mesh of k-points, that structure's gap is zero in r²SCAN.", "The relaxed crystal is itself among the listed phases, one from the Materials Project, and the Materials Project or the COD lists a sample in its space group.", "No moments survive from a start with parallel spins. The first, coarse run had moments, which died in the relaxation."]}, "run_times": {"relaxation_and_ground_state": ["The learned potential PET-MAD, first guess at the structure, which DFT may not use (4 atoms): 12 s on 4 vCPUs (AMD EPYC).", "r²SCAN single point, 3 runs (4 atoms): from 4 s (5×5×5 k-mesh, spin-polarised) to 6 s (432 k-points, spin-polarised, light settings) on 4 vCPUs (AMD EPYC), summing to 15 s.", "r²SCAN relaxation, 3 runs (4 atoms, 4 steps): from 8 s (8×8×8 k-mesh, spin-polarised) to 13 s (14×14×14 k-mesh) on 4 vCPUs (AMD EPYC), summing to 30 s.", "r²SCAN single point with band energies (4 atoms, 9×9×9 k-mesh, bands at 108 k-points): 6 s on 4 vCPUs (AMD EPYC).", "r²SCAN single point with density of states (4 atoms, 12×12×12 k-mesh): 6 s on 4 vCPUs (AMD EPYC).", "r²SCAN+SOC single point with density of states (4 atoms, 12×12×12 k-mesh): 10 s on 16 vCPUs (AMD EPYC).", "Together these used 7.3 vCPU-minutes."]}}